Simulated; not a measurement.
{"formula": "Ag2CdGeTe2Se2", "space_group": "C2", "property": "point defect", "of": {"defect": "F on Se's site"}, "method": {"name": "DD-RSH-CAM supercell at one k-point, with the atoms held where r²SCAN+rVV10 left them after a search in PBEsol, and corrected for its size", "program": "VASP 6.6.1, with our DFT code for the band gap and the permittivities, and pydefect 0.10.1 for the correction", "known_error": "Seventeen donors' levels were 0.19 eV from measured ones on average, but the six deeper than 0.1 eV were 0.4 off and the worst 1.7."}, "notes": ["Those differ slightly, which adds to the error of any difference between the runs, and can by itself fail a check.", "Charges from +1 to −1 were calculated, in a supercell of 48 atoms whose images lie 11.5 Å apart. There, at one mean-value k-point, away from Γ, VASP relaxed eleven defect structures with PBEsol, and then, with r²SCAN+rVV10, the best at each charge that the defect held. A relaxation stops, often at its first step in the second functional, once it is predicted to gain under 4 meV more in the first or 8 meV in the second, and that gain is counted. One that runs out of steps may have up to 50 meV left. The size correction (after Kumagai and Oba) uses a static permittivity of 11.1 to 12.1 by axis, from our DFT code's perturbation theory with r²SCAN. That functional gives this crystal a direct gap of only 0.35 eV, so the permittivity is a rough one, from a coarse k-mesh that avoids the points of high symmetry.", "Only the nearest neighbours are listed, so longer bonds may be left out.", "The remaining notes are on the crystal's structure and ground state.", "The ground state's two gaps alone don't show whether spin–orbit coupling has inverted the bands.", "r²SCAN+rVV10 puts Cu's and Ag's filled d levels too high, so such a compound's gap is typically 0.6 to 1.1 eV too narrow, and can close.", "With spin–orbit coupling a gap in r²SCAN+rVV10 is usually too narrow, unless the bands are inverted, so it needn't be nearer the real one than the gap without."], "caution": "Some of these results are doubtful; see the notes after them.", "values": {"host_band_gap_eV": 1.01, "stable_charges": [1, -1], "transition_levels": [{"charges": "+1/-1", "above_valence_band_eV": 0.87, "below_conduction_band_eV": 0.14}]}, "structure": {"cell": {"a": 13.625, "b": 6.096, "c": 6.067, "beta": 115.02}, "sites": [["Ag", "4c", 0.2481, 0, 0.2837], ["Cd", "2a", 0, 0.5347, 0], ["Ge", "2b", 0, 0.0522, 0.5], ["Te", "4c", 0.1307, 0.7986, 0.8459], ["Se", "4c", 0.114, 0.2608, 0.3693]], "relaxed_in": "r²SCAN+rVV10", "starting_structure": "a calculated one from the Open Quantum Materials Database"}, "ground_state": {"method": "r²SCAN+rVV10", "program": "our DFT code", "energy_above_hull_meV_per_atom": 34, "magnetic_order": "none"}, "notes_on_the_results": {"notes": ["VASP then ran DD-RSH-CAM on three of the defect's structures and on the perfect cell, with the atoms held. Those are the states that were stable in r²SCAN or might become so, and the hybrid hasn't tested any other charge. The valence-band top is the perfect cell's highest level, moved by r²SCAN's step from its k-point to the true top, and the gap of 1.0 eV is DD-RSH-CAM's by our DFT code. These values leave out spin–orbit coupling, which narrows the ground state's gap by 0.11 eV. DD-RSH-CAM's share of exact exchange falls from 100% at short range to 10% at long range, which is the inverse of the crystal's electronic permittivity, and is half way between at 0.4 Å.", "As the Fermi level rises through the gap, the defect's charge goes from +1 to −1. (+1/−1) lies 0.87 eV above the valence-band top and 0.14 eV below the conduction-band bottom. It takes more than one electron at once (negative U), and there the charge 0 lies 0.13 eV higher by a hydrogen-like estimate.", "Counting from the valence-band top, the study from r²SCAN+rVV10's energies, in HSE06's gap of 0.8 eV, has (+1/−1) at 0.55 eV. That puts (+1/−1) 0.25 eV below HSE06's conduction-band bottom.", "At a charge of +1, it has 1 Ge at 1.78 Å, where Se had 1 Ge at 2.39 Å, 2 Ag at 2.60 to 2.63 Å and 1 Cd at 2.70 Å (of which 2 Ag are now 3.80 to 3.83 Å away and 1 Cd is now 3.43 Å away), and lies 0.9 Å off the site, and 2 Ag atoms have moved 0.6 to 0.8 Å away from the defect's site. At a charge of −1, it has 1 Cd at 2.18 Å and 2 Ag at 2.33 to 2.58 Å, where Se had 1 Ge at 2.39 Å, 2 Ag at 2.60 to 2.63 Å and 1 Cd at 2.70 Å (of which 1 Ge is now 2.97 Å away), and lies 1.0 Å off the site.", "At a charge of +1, DD-RSH-CAM leaves a force of 0.8 eV/Å, net of any in the perfect cell, on an atom, so that state might gain up to some tenths of an eV by relaxing."]}, "run_times": {"this_property": ["Our DFT code, r²SCAN DFPT permittivity and Born charges with their ground state (8 atoms, 180 k-points, further k-points of its own for the field's response): 3.5 min on 16 vCPUs (AMD EPYC).", "Our DFT code, RPA@r²SCAN dielectric matrix at one q-point with its ground state (8 atoms, 4 k-points, 953 empty bands, 150 eV screening cutoff): 22 s on 16 vCPUs (AMD EPYC).", "Our DFT code, DD-RSH-CAM single point (8 atoms, 75 k-points): 2.3 min on 16 vCPUs (AMD EPYC).", "Our DFT code, DD-RSH-CAM's screened stand-in single point with band energies (8 atoms, 75 k-points, bands at 2 k-points): 3.1 min on 16 vCPUs (AMD EPYC).", "Our DFT code, r²SCAN single point, 2 runs (8 atoms): 8 s (48 k-points) and 28 s (180 k-points) on 4 vCPUs (Intel Xeon 6975P-C).", "Our DFT code, r²SCAN single point with band energies, 2 runs (8 atoms, 96 k-points): 15 s (bands at 5 k-points) and 68 s (bands at 185 k-points) on 4 vCPUs (Intel Xeon 6975P-C).", "Our DFT code, HSE06 single point with band energies (8 atoms, 75 k-points, bands at 2 k-points): 2.5 min on 16 vCPUs (AMD EPYC).", "Our DFT code, HSE06 single point (8 atoms, 75 k-points): 2.0 min on 16 vCPUs (AMD EPYC).", "Our DFT code, r²SCAN single point with band energies (8 atoms, 75 k-points, bands at 4 k-points): 16 s on 4 vCPUs (AMD EPYC).", "Our DFT code, r²SCAN DFPT permittivity and Born charges with their ground state (8 atoms, 32 k-points): 2.2 min on 16 vCPUs (AMD EPYC).", "Our DFT code, r²SCAN DFPT Γ-point phonons with their ground state (8 atoms, 32 k-points): 26 s on 16 vCPUs (AMD EPYC).", "pydefect, finite-size charge corrections, 13 runs: 3 s each on 4 vCPUs (AMD EPYC), summing to 39 s.", "Its runs, timed or not, include those on the perfect crystal, and the semilocal search for the defect's structures."]}}